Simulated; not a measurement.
{"formula": "HfZrO4", "space_group": "Cmmm", "property": "dielectric response", "method": {"name": "r²SCAN perturbation theory, at 0 K", "program": "dft", "known_error": "In our tests against measurements, in r²SCAN, electronic permittivities under 5, in transition metals' compounds, were typically 10% off (4 crystals), and static ones from 20 to 40 were 16% off (20, mostly measured at room temperature)."}, "notes": ["The indices and the reflectance, at normal incidence, hold well below the gap and above the vibrations, and the polarisability is by Clausius and Mossotti's relation. A single permittivity is a mean over directions, and the single index and the reflectance follow from the mean electronic permittivity. The principal indices are listed lowest first, and the birefringence is their spread.", "Tensors have x along a and y in the plane of a and b, and a Born tensor is that of the atom at its site's listed position, with a row for each direction of the field. An element's sites are numbered in the structure's order.", "The listed frequencies are harmonic, at Γ and transverse, with each degenerate set given once. Stability away from Γ wasn't calculated.", "The values leave out spin–orbit coupling.", "The remaining notes are on the crystal's structure and ground state.", "The gap in r²SCAN is typically 20 to 30% too narrow, by our tests."], "caution": "The crystal's structure or ground state is in some doubt; see the notes after the results.", "values": {"static_permittivity": 29.9, "electronic_permittivity": 4.52, "ionic_permittivity": 25.4, "refractive_index": 2.13, "principal_refractive_indices": [2.077, 2.087, 2.21], "birefringence": 0.132, "reflectance_below_the_gap": 0.13, "electronic_polarisability_Å3_per_formula_unit": 9.83, "static_permittivity_tensor": [[27.3, 0, 0], [0, 30.3, 0], [0, 0, 32.2]], "electronic_permittivity_tensor": [[4.32, 0, 0], [0, 4.36, 0], [0, 0, 4.88]], "born_charges_e": [{"site": "Hf", "mean": 5.65, "tensor": [[6.02, 0, 0], [0, 4.77, 0], [0, 0, 6.17]]}, {"site": "Zr", "mean": 5.7, "tensor": [[4.72, 0, 0], [0, 6.0, 0], [0, 0, 6.37]]}, {"site": "O1", "mean": -2.84, "tensor": [[-4.02, 0, 0], [0, -1.33, 0], [0, 0, -3.17]]}, {"site": "O2", "mean": -2.83, "tensor": [[-1.35, 0, 0], [0, -4.06, 0], [0, 0, -3.1]]}], "infrared_active_frequencies_cm-1": [111, 201, 212, 259, 262, 271, 412, 439, 461], "permittivity_that_each_adds": [0.0, 5.96, 6.25, 0.0, 1.27, 9.09, 0.01, 1.43, 1.4], "other_optical_frequencies_cm-1": [123, 391, 463, 478, 613, 789], "highest_polar_longitudinal_frequency_cm-1": 742}, "measured": ["Measured on Hf0.5Zr0.5O2 (alloy): static permittivity 61 (10 nm film, 1 kHz, zero bias, oxygen-deficient (0.1 s ozone dose), mixed orthorhombic/tetragonal, small-signal capacitance).", "Measured on Hf0.5Zr0.5O2 (alloy, Pca21): static permittivity 36 (10 nm film, 1 kHz, zero bias, oxygen-rich (10 s ozone dose), ferroelectric, small-signal capacitance).", "Measured on Hf0.5Zr0.5O2 (orthorhombic Pca2_1 (ferroelectric), Pca21): static permittivity 32 (film, 10 nm, 300 K, capacitance-electric field measurement)."], "structure": {"cell": {"a": 6.856, "b": 6.871, "c": 3.239}, "sites": [["Hf", "2a", 0, 0, 0], ["Zr", "2c", 0.5, 0, 0.5], ["O", "4g", 0.3043, 0, 0], ["O", "4j", 0, 0.1935, 0.5]], "relaxed_in": "r²SCAN", "starting_structure": "a calculated one from the Materials Project"}, "ground_state": {"method": "r²SCAN", "program": "dft", "energy_above_hull_meV_per_atom": 52, "magnetic_order": "none"}, "notes_on_the_results": {"notes": ["Of the 25.4 that the ions add to the mean permittivity, 9.09 comes from the vibration at 271 cm⁻¹ (kinetic energy 79% O and 14% Zr), 6.25 from that at 212 cm⁻¹ (81% O and 17% Hf) and 5.96 from that at 201 cm⁻¹ (81% O and 18% Hf). The polar vibrations' mean frequency, weighted by what each adds and taken over inverse squares, is 240 cm⁻¹.", "The lowest optical vibration's kinetic energy is 56% Zr and 39% Hf, and the highest one's 100% O.", "The structure's symmetry forbids piezoelectricity.", "The remaining notes are on the crystal's structure and ground state.", "Another structure of this formula, one from the Materials Project in space group I4_1md, lies 15 meV per atom below the crystal."]}, "run_times": {"this_property": ["r²SCAN DFPT Γ-point phonons, permittivity and Born charges with their ground state (6 atoms, 128 k-points, 128-point k-mesh for the field's response in a reduced basis): 91 s on 4 vCPUs (AMD EPYC)."]}}